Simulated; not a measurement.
{"formula": "Cu8Zn", "space_group": "I4/mmm", "property": "orbital make-up of the electronic states", "method": {"name": "r²SCAN, with Löwdin's projections of the states", "program": "our DFT code", "known_error": "In our tests on 61 crystals, our DFT code and VASP agreed within 0.05 eV on a centre and 1 point on a share nine times in ten, but another choice of orbitals often changes a share by 10 to 60% of itself, and typically moves a centre by 0.1 eV, or by 0.3 for an early metal's d and 0.7 for a metal's p."}, "notes": ["Our DFT code projects the states on free atoms' orbitals, made orthogonal by Löwdin's method, and our own script averages over energy, so counts and shares are approximate.", "A shell's centre is the mean energy of the middle 80% of its filled states, over all its element's atoms, and its marks are the means around their 10% and 90% points. Its count includes its share of the bonds, so a formally empty shell has one too.", "In our tests against measurement (in arXiv:1505.05245 and arXiv:2007.11150), r²SCAN put the d states of Zn and Cd 1.6 to 3.2 eV too high.", "Energies are from the Fermi level, and states are counted down to −12 eV, or −17 for Zn 3d. A shell may have gaps between its marks, so its centre is a mean and needn't be a level. Weight in a distant band can pull a mark far out, and the centre too.", "Densities of states are of both spins, and are converged to about 5%, except beside narrow peaks and in dips. Those at the Fermi level are averaged over about 0.1 eV, so beside a steep edge they take in its tail."], "caution": "Some of these results are doubtful; see the notes after them.", "structure": {"cell": {"a": 7.625, "c": 3.606}, "sites": [["Cu", "8h", 0.3322, 0.3322, 0], ["Cu", "8i", 0.3348, 0, 0], ["Zn", "2a", 0, 0, 0]], "relaxed_in": "r²SCAN", "starting_structure": "a calculated one from the Alexandria database"}, "values": {"filled_shells": {"Cu 3d": {"electrons_per_atom": 9.8, "centre_eV": -3.12, "lower_mark_eV": -4.6, "upper_mark_eV": -1.9}, "Zn 3d": {"electrons_per_atom": 10.0, "centre_eV": -7.74, "lower_mark_eV": -7.9, "upper_mark_eV": -7.0}}, "states_at_the_fermi_level_per_eV_per_atom": 0.28, "mean_states_per_eV_per_atom_in_ranges_from_the_fermi_level": {"−1.5 to 0 eV": 0.33, "−0.3 to 0 eV": 0.29, "0 to 0.3 eV": 0.28, "0 to 1.5 eV": 0.26}, "shares_at_the_fermi_level_percent": {"Cu 3d": 30, "the rest": 70}, "states_at_the_fermi_level_per_eV_per_atom_of_its_element": {"Cu 3d": 0.094, "Zn 3d": 0.007}}, "ground_state": {"method": "r²SCAN", "program": "our DFT code", "energy_above_hull_meV_per_atom": 0, "magnetic_order": "none"}, "notes_on_the_results": {"notes": ["Within 1.5 eV of the Fermi level the density of states, per eV and atom and averaged over about 0.1 eV, is highest (0.44) at the lower end of that range. Within 1.5 eV of the Fermi level it is lowest (0.24) at the upper end of that range.", "The rest of the states lies in shells that aren't named, such as most elements' outer s, or in no orbital, as between the atoms. At the Fermi level it is so large that the named shells are a poor description. Most metals' empty p shells aren't projected on, so their neighbours' counts and shares take in part of that weight."]}, "run_times": {"this_property": ["Our DFT code, r²SCAN single point with density of states (9 atoms, 11×11×11 k-mesh, 20×20×20 k-mesh for the density of states): 30 s on 16 vCPUs (AMD EPYC)."]}}